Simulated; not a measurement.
{"formula": "Na2In2GeSe6", "space_group": "Cc", "property": "relaxed structure and ground state", "method": {"name": "LAK", "program": "VASP 6.6.1", "in_general": "The crystal is relaxed with density functional theory in VASP, a plane-wave PAW code, using LAK, a meta-GGA functional, with spin. DFT starts from a learned potential's guess (PET-MAD or PET-OMat) where that lies near the starting structure, and from the starting structure too where the guess goes far. A few collinear magnetic orders are tried wherever a moment survives, and the relaxation keeps the starting symmetry unless such an order lowers it. All this is at 0 K, for perfectly ordered crystals, without zero-point energy, spin–orbit coupling, a Hubbard U or long-range dispersion forces. VASP gives the energies, forces and stresses, and our own optimiser moves the atoms and the cell, with the stress corrected for the finite cutoff."}, "structure": {"cell": {"a": 12.96, "b": 8.215, "c": 13.132, "beta": 109.14}, "sites": [["Na", "4a", 0, 0.077, 0], ["Na", "4a", 0.2224, 0.2919, 0.6735], ["In", "4a", 0.0413, 0.4192, 0.3165], ["In", "4a", 0.3579, 0.0615, 0.0113], ["Ge", "4a", 0.2937, 0.2256, 0.2558], ["Se", "4a", 0.0235, 0.276, 0.4878], ["Se", "4a", 0.2163, 0.0016, 0.8156], ["Se", "4a", 0.2177, 0.2472, 0.066], ["Se", "4a", 0.2515, 0.4629, 0.3403], ["Se", "4a", 0.4191, 0.2019, 0.6305], ["Se", "4a", 0.4871, 0.2328, 0.3055]], "relaxed_in": "LAK", "starting_structure": "a measured one from the Crystallography Open Database", "before_relaxation": {"space_group": "Cc", "cell": {"a": 12.707, "b": 8.116, "c": 12.76, "beta": 108.7}, "sites": [["Na", "4a", 0, 0.0736, 0], ["Na", "4a", 0.2173, 0.317, 0.6601], ["In", "4a", 0.0325, 0.4233, 0.3082], ["In", "4a", 0.3487, 0.0663, 0.0032], ["Ge", "4a", 0.2877, 0.2244, 0.2525], ["Se", "4a", 0.0147, 0.2762, 0.4789], ["Se", "4a", 0.208, 0.006, 0.8069], ["Se", "4a", 0.2128, 0.2582, 0.0606], ["Se", "4a", 0.2452, 0.4588, 0.341], ["Se", "4a", 0.4122, 0.1953, 0.6214], ["Se", "4a", 0.4817, 0.2344, 0.2987]]}}, "values": {"volume_Å3_per_atom": 30.02, "density_g_per_cm3": 4.13, "formation_energy_eV_per_atom": -0.859, "band_gap_eV": 2.05, "least_direct_gap_eV": 2.05, "magnetic_order": "none"}, "measured": ["Measured at an unlisted temperature: a = 12.707 Å, b = 8.116 Å, c = 12.760 Å and β = 108.70° (Zhou et al., Dalton Transactions, 2016; COD 7038848). The relaxed volume is 6.0% larger. In the measured cell, the relaxed fractional coordinates put every atom within 0.23 Å of its measured place."], "notes_on_the_results": {"notes": ["Relaxed Na₂In₂GeSe₆: space group Cc, 22 atoms in the primitive cell, 30.02 Å³ per atom, 4.13 g/cm³", "Neighbours: Na1 has 5 Se at 2.92 to 3.23 Å [distorted NaSe₅ trigonal bipyramid]. Na2 has 4 Se (1 at 2.88, 2 at 2.91 and 1 at 3.05 Å) [NaSe₄, with angles of 96 to 121°]. In1 and In2 have 4 Se at 2.61 to 2.67 Å [InSe₄ tetrahedron, angles 93 to 116°]. Ge has 4 Se (3 at 2.37 and 1 at 2.39 Å) [GeSe₄ tetrahedron, angles 103 to 117°]. Se1 and Se5 have 2 In at 2.61 to 2.64 Å and 2 Na at 2.88 to 2.93 Å. Se2, Se3 and Se6 have 1 Ge at 2.37 Å, 1 In at 2.65 to 2.67 Å and 1 Na at 2.95 to 3.05 Å. Se4 has 1 Ge at 2.39 Å, 1 In at 2.66 Å and 2 Na at 2.91 and 3.23 Å. The shortest Na–Ge distance is 3.80 Å and In–Ge 3.82 Å.", "DFT ends in this structure both from the starting structure and from a learned potential's guess.", "Formation energy: −0.859 eV per atom, from bcc Na (space group Im-3m), tetragonal In (space group I4/mmm), Ge (space group Fd-3m) and trigonal Se (space group P3_121).", "Magnetism: no moments survive from a start with parallel spins.", "Band gap (LAK): 2.05 eV, direct, at Γ."]}, "run_times": {"this_calculation": ["The learned potential PET-MAD, first guess at the structure, which DFT may not use (22 atoms): 12 s on 4 vCPUs (AMD EPYC).", "VASP, LAK single point, 3 runs (22 atoms): from 6.2 min (15 k-points, spin-polarised, light settings) to 11 min (36 k-points) on 16 vCPUs (AMD EPYC), summing to 24 min.", "The learned potential PET-OMat, finite-difference Hessian to precondition DFT's relaxation, 2 runs (22 atoms): 13 to 14 s each on 4 vCPUs (AMD EPYC).", "VASP, LAK relaxation, 2 runs (22 atoms): 18 min (15 k-points, 5 steps) and 28 min (9 k-points, 10 steps) on 16 vCPUs.", "VASP, LAK single point with band energies (22 atoms, 18 k-points, bands at 65 k-points): 48 min on 16 vCPUs (Intel Xeon).", "Together these used 31 vCPU-hours."]}}